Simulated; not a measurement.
{"subject": "Segregation of N as an interstitial to the (211) twin boundary of MoSi2 (C11b)", "series": ["Guests as interstitials at the (211) twin boundary of MoSi2 (C11b), in which the guest changes", "N as an interstitial at the grain boundaries of MoSi2 (C11b), in which the boundary changes"], "method": "Plane-wave PAW r²SCAN, at a cutoff of 510 eV, with no spin–orbit coupling, zero-point energy or entropy. The periodic cell has 162 sites and one guest for every 0.85 nm² of the boundary, 8.4 Å from its images. Its size is fixed, and its second boundary, whose atoms are held, is 12.9 Å away. The learned potential PET-MAD proposed forms at the boundary from 66 starts. r²SCAN relaxed 7 of those forms, mostly the likeliest to be lowest. The perfect crystal, in a cell of 81 sites, was searched likewise. One of the forms at the boundary came instead from our search for this guest's hops. Throughout, the perfect crystal included, the guest is an added atom. It may prefer another sort of site, which isn't compared here. A guest beside a vacancy wasn't tried, and a large one may lie lower there. Relaxations ran to 0.015 eV/Å, looser than the program's default, on 4 k-points with a Gaussian smearing of 0.25 eV. Each energy is a single point on 27 k-points, at a smearing of 0.15 eV, with a search for lower electronic states, extrapolated to no smearing. In those the program solves a few k-points and interpolates to the rest, which isn't its default, and the search's trials take a coarser mesh. The other cells' meshes are about as dense. The other methods are such single points on r²SCAN's lowest structures, scaled to their own volume of MoSi2: PBEsol (480 eV, lengths × 0.9978) and RPBE (480 eV, lengths × 1.0101). Neighbours are an element's atoms up to 1.25 times as far as its nearest. A segregation energy is a form's energy less that of the guest's lowest form in the perfect crystal, so a negative one means that the boundary binds it. The perfect crystal's lowest form was also relaxed in r²SCAN in a cell of 432 sites. That changes its lowest energy by -0.02 eV in r²SCAN, -0.02 eV in PBEsol and -0.03 eV in RPBE, and the segregation energies count from there. Whether the guest would dissolve or precipitate isn't tested.", "known_errors": "In our tests on 6 cases in conducting compounds, twice the area moved the lowest segregation energy by 0.03 eV on average (3% of the mean size, and at most 0.05 eV), and the change in the work of separation by 0.02 eV on average (2% of the mean size, and at most 0.03 eV). Harder searches on other potentials found a form over 0.05 eV lower, in the bulk or at the boundary, in 1 of 20 random cases, and on the faces in 1 of 20. The wider cells were of NiAl, RuAl and TiN, the searches were in those, ZrN and TaN, and neither had a silicide or an antisite. An added guest in a conducting compound has many forms. In MoSi2 and WSi2 a defect's energy can converge slowly with the cell's size. So a weak binding's sign may differ at a lower coverage. ", "lab_check": "Too few measurements could be compared to pass or fail our segregation energies in conducting compounds. Against the only one, a loosely measured free energy in NiAl, r²SCAN bound the guest too strongly, by 438% of the measured size.", "clean_boundary": {"method": "r²SCAN", "crystal": "C11b", "disorientation_deg": 42.11, "energy_J_m2": 1.551, "excess_volume_A": 0.22, "work_of_separation_J_m2": 3.24, "roomiest_hole_radius_A": 2.23, "roomiest_hole_radius_in_the_bulk_A": 1.73, "repeat_in_coincidence_cells": 1, "found_by": "A search of 886 trials on interatomic potentials, ranked by the learned PET-MAD, varied the grains' slide, the boundary's number of atoms and its repeat, at the crystal's composition. r²SCAN relaxed the lowest candidates, and this is the lowest of those that ended soundly, or the simplest that ties with it."}, "in_the_perfect_crystal": [{"form": "interstitial", "r²SCAN": {"nearest_site_of_the_clean_cell_A": 1.64, "guest_to_neighbours_A": {"Si": [1.75, 1.75], "Mo": [2.05, 2.05]}, "guest_Voronoi_volume_A3": 8.5, "largest_move_of_the_host_A": 0.2, "guest_Bader_charge_e": -2.16}}, {"form": "interstitial", "r²SCAN": {"nearest_site_of_the_clean_cell_A": 1.41, "guest_to_neighbours_A": {"Si": [1.72, 1.72], "Mo": [1.97, 2.35, 2.35]}, "guest_Voronoi_volume_A3": 9.6, "largest_move_of_the_host_A": 0.39, "guest_Bader_charge_e": -2.12, "above_the_lowest_eV": 0.49}}], "at_the_boundary": [{"form": "interstitial, on the plane", "such_places_per_nm2": 3.51, "r²SCAN": {"nearest_site_of_the_clean_cell_A": 1.52, "guest_to_neighbours_A": {"Si": [1.75, 1.75, 1.8], "Mo": [2.05]}, "guest_Voronoi_volume_A3": 9.3, "largest_move_of_the_host_A": 0.26, "guest_Bader_charge_e": -2.35, "segregation_energy_eV": -2.37}}, {"form": "interstitial, on the plane", "such_places_per_nm2": 3.51, "r²SCAN": {"nearest_site_of_the_clean_cell_A": 1.42, "guest_to_neighbours_A": {"Si": [1.81, 1.87, 1.96], "Mo": [2.11, 2.13]}, "guest_Voronoi_volume_A3": 9.7, "largest_move_of_the_host_A": 0.72, "guest_Bader_charge_e": -2.24, "segregation_energy_eV": -2.24}}, {"form": "interstitial, on the plane", "such_places_per_nm2": 3.51, "r²SCAN": {"nearest_site_of_the_clean_cell_A": 1.79, "guest_to_neighbours_A": {"Si": [1.85, 1.85, 1.87], "Mo": [2.17, 2.17]}, "guest_Voronoi_volume_A3": 9.1, "largest_move_of_the_host_A": 0.18, "guest_Bader_charge_e": -2.25, "segregation_energy_eV": -2.06}}, {"form": "interstitial, on the plane", "such_places_per_nm2": 3.51, "r²SCAN": {"nearest_site_of_the_clean_cell_A": 1.29, "guest_to_neighbours_A": {"Si": [1.78, 1.86, 2.07], "Mo": [2.08, 2.15]}, "guest_Voronoi_volume_A3": 10.3, "largest_move_of_the_host_A": 0.72, "guest_Bader_charge_e": -2.17, "segregation_energy_eV": -2.02}}, {"form": "interstitial, 1.0 Å from the plane", "such_places_per_nm2": 7.03, "r²SCAN": {"nearest_site_of_the_clean_cell_A": 1.27, "guest_to_neighbours_A": {"Si": [1.77, 1.8], "Mo": [2.09, 2.25, 2.38]}, "guest_Voronoi_volume_A3": 10.1, "largest_move_of_the_host_A": 0.57, "guest_Bader_charge_e": -2.05, "segregation_energy_eV": -1.98}}, {"form": "interstitial, 0.6 Å from the plane", "such_places_per_nm2": 7.03, "r²SCAN": {"nearest_site_of_the_clean_cell_A": 1.41, "guest_to_neighbours_A": {"Si": [1.74, 1.76, 1.89], "Mo": [2.04]}, "guest_Voronoi_volume_A3": 9.4, "largest_move_of_the_host_A": 0.37, "guest_Bader_charge_e": -2.3, "segregation_energy_eV": -1.81}}], "lowest_form": {"segregation_energy_eV": {"r²SCAN": -2.37, "PBEsol": -1.92, "RPBE": -1.96}, "agreement": "The methods agree on the sign. In r²SCAN, PBEsol and RPBE the boundary binds the guest. They span 0.45 eV, or 19% of the largest."}, "cohesion": {"method": "The cell is parted at the weakest cut that was found for the clean boundary (others may be as weak) by 13 Å of vacuum, with a dipole correction, and relaxed. The change in the work of separation is the guest's energy on the faces less that in its lowest form at the boundary (Rice and Wang's measure), so a positive one strengthens it and a negative one embrittles it. This is ideal brittle parting, with no plasticity, and it matters only as far as the guest gathers there. r²SCAN relaxed 4 of the potential's forms on the faces.", "lab_check": "Too few measurements could be compared to pass or fail our changes to cohesion in conducting compounds. r²SCAN had the right sign for 0 of 2 guests that mechanical tests find to strengthen NiAl's boundaries, or for 2 of 2 with the guest left where the cut finds it. No other compound was checked.", "with_the_guest_in_its_lowest_form_on_or_just_under_either_face": {"form": "added, 0.3 Å beyond the outermost plane of a face that ends in Mo and Si", "r²SCAN": {"guest_to_neighbours_A": {"Si": [1.72, 1.76], "Mo": [2.29, 2.41]}, "largest_move_of_the_host_A": 0.44, "guest_Bader_charge_e": -2.09, "change_in_work_function_eV": -0.02, "segregation_energy_eV": -4.02}, "change_in_work_of_separation_eV_per_guest": {"r²SCAN": -1.65, "PBEsol": -1.7, "RPBE": -1.66}, "at_this_coverage": {"r²SCAN": {"J_m2": -0.31, "percent_of_the_clean_work": -9.6}}, "agreement": "The methods agree on the sign. In r²SCAN, PBEsol and RPBE it lowers the work of separation of the boundary. They span 0.05 eV, or 3% of the largest."}, "with_the_guest_left_where_that_cut_finds_it": {"form": "added, 0.2 Å beneath the outermost plane of a face that ends in Mo and Si", "r²SCAN": {"guest_to_neighbours_A": {"Si": [1.72, 1.72], "Mo": [2.29, 2.58]}, "largest_move_of_the_host_A": 0.19, "guest_Bader_charge_e": -2.07, "change_in_work_function_eV": 0.11, "segregation_energy_eV": -3.77}, "change_in_work_of_separation_eV_per_guest": {"r²SCAN": -1.4, "PBEsol": -1.42, "RPBE": -1.41}, "at_this_coverage": {"r²SCAN": {"J_m2": -0.26, "percent_of_the_clean_work": -8.1}}, "agreement": "The methods agree on the sign. In r²SCAN, PBEsol and RPBE it lowers the work of this parting, which isn't the easiest. They span 0.02 eV, or 1% of the largest."}}, "structure": {"about": "The lowest form at the boundary, relaxed in r²SCAN, in Å, from the guest outwards. The boundary is normal to z.", "cell": [[9.307, 3.974, 0.0], [-2.864, 7.948, 0.0], [0.0, 0.0, 25.791]], "atoms": "N 0.00 0.00 0.00; Si -1.03 -0.16 -1.40; Si -1.03 -0.17 1.41; Si 0.83 1.59 0.00; Mo 1.33 -1.56 0.00; Si -1.19 -2.69 0.00; Mo -0.97 2.43 1.65; Mo -0.97 2.43 -1.65; Si 3.14 0.04 0.00; Si 1.95 -0.48 -2.44; Si 1.95 -0.48 2.44; Mo -0.18 -1.86 -2.99; Mo -0.18 -1.86 2.99; Si -0.15 0.74 -3.45; Si -0.15 0.74 3.45; Mo -3.05 -1.62 1.57; Mo -3.05 -1.62 -1.57; Si -3.09 1.01 2.00; Si -3.09 1.02 -2.00; Si -4.05 0.04 0.00; Si 0.99 -3.95 0.00; Si 1.96 -2.98 -2.01; Si 1.96 -2.98 2.01; Mo 1.97 2.11 -2.95; Mo 1.97 2.11 2.95; Mo 3.27 2.54 0.00; Si 1.25 3.78 1.26; Si 1.25 3.78 -1.26; Si -2.35 -0.71 -3.88; Si -2.35 -0.71 3.88; Mo -3.85 2.54 0.00; Si 4.10 0.98 -2.00; Si 4.10 0.98 2.00; Mo 4.13 -1.62 -1.58; Mo 4.13 -1.62 1.58; Si -0.22 -4.41 -2.50; Si -0.22 -4.41 2.50; Si -0.19 3.27 -3.89; Si -0.19 3.27 3.89; Si -2.30 -3.24 -3.44; Si -2.30 -3.24 3.44; Mo -2.33 1.86 -4.37; Mo -2.33 1.86 4.37; Si -3.00 -4.20 1.24; Si -3.00 -4.20 -1.24; Si 0.53 -0.98 -5.27; Si 0.53 -0.98 5.27; Mo 2.69 -2.10 -4.35; Mo 2.69 -2.10 4.35; Si 2.69 0.45 -4.84; Si 2.69 0.45 4.84; Si 4.07 3.51 -2.45; Si 4.08 3.51 2.45; Mo 0.54 1.60 -5.77; Si 0.54 -3.51 -4.85; Mo 0.54 1.60 5.77; Si 0.54 -3.51 4.85; Si 3.07 5.32 0.00; Si 1.99 4.70 -3.44; Si 1.99 4.70 3.44; Si 4.83 -0.72 -3.86; Si 4.83 -0.72 3.86; Mo -5.18 2.12 2.97; Mo -5.18 2.12 -2.97; Si -1.61 0.21 -6.23; Si -1.61 0.21 6.23; Mo -1.62 -2.37 -5.77; Mo -1.62 -2.37 5.77; Mo -4.48 -2.11 -4.34; Mo -4.48 -2.11 4.34; Si -4.47 0.45 -4.84; Si -4.47 0.45 4.84; Si 2.68 2.99 -5.26; Si 2.68 2.99 5.26; Si -1.62 -4.95 -5.27; Si -1.62 -4.95 5.27; Si -1.61 2.74 -6.70; Si -1.61 2.74 6.70; Si 0.54 4.18 -6.23; Si 0.54 4.18 6.23; Si 3.40 -1.23 -6.69; Si 3.40 -1.23 6.69; Mo 1.26 -2.63 -7.16; Mo 1.26 -2.63 7.16; Si 1.26 -0.05 -7.65; Si 1.26 -0.05 7.66; Si -3.76 -1.23 -6.69; Si -3.76 -1.24 6.69; Mo 3.40 1.35 -7.15; Mo 3.40 1.34 7.15; Si -3.76 -3.77 -6.22; Si -3.76 -3.77 6.22; Mo -3.76 1.34 -7.16; Mo -3.76 1.34 7.16; Si -0.90 -1.48 -8.08; Si -0.90 -1.48 8.08; Mo 2.68 5.57 -5.76; Mo 2.68 5.57 5.76; Si 1.25 2.49 -8.08; Si 1.25 2.49 8.08; Mo -0.89 1.08 -8.57; Mo -0.89 1.08 8.58; Si -0.89 -4.02 -7.65; Si -0.89 -4.02 7.65; Si 3.41 3.93 -7.65; Si 3.41 3.92 7.65; Mo -3.04 -2.89 -8.57; Mo -3.04 -2.89 8.57; Si -3.04 -0.31 -9.05; Si -3.04 -0.31 9.06; Si -0.89 3.66 -9.06; Si -0.89 3.66 9.06; Si 1.95 -1.76 -9.48; Si 1.95 -1.76 9.48; Si 4.12 -0.31 -9.05; Si 4.13 -0.31 9.06; Mo 1.25 5.05 -8.57; Mo 1.25 5.05 8.57; Mo 1.96 0.82 -9.96; Mo 1.96 0.82 9.96; Si -3.07 2.21 -9.48; Si -3.07 2.21 9.48; Si -3.05 -5.46 -8.08; Si -3.05 -5.46 8.08; Mo -0.19 -3.15 -9.96; Mo -0.19 -3.15 9.96; Si -0.14 -0.58 -10.46; Si -0.14 -0.58 10.46; Si 4.09 2.21 -9.48; Si 4.09 2.21 9.48; Si -0.17 1.95 -10.90; Si -0.17 1.95 10.91; Si 2.00 3.39 -10.46; Si 2.00 3.39 10.46; Mo -5.20 0.82 -9.96; Mo -5.20 0.82 9.96; Si -2.32 -2.02 -10.90; Si -2.32 -2.02 10.91; Mo -2.31 0.58 -11.33; Mo -2.31 0.58 11.33; Si -2.29 -4.55 -10.46; Si -2.29 -4.55 10.46; Si 2.66 -0.81 -11.67; Si 2.66 -0.81 11.67; Si 4.84 -2.02 -10.90; Si 4.84 -2.02 10.91; Mo 2.70 -3.39 -11.33; Mo 2.70 -3.39 11.33; Si -2.35 3.17 -11.67; Si -2.35 3.17 11.67; Mo 4.85 0.58 -11.33; Mo 4.85 0.58 11.33; Si -4.50 -0.81 -11.67; Si -4.50 -0.81 11.67; Mo 0.62 0.39 -12.89; Si -1.34 -1.09 -12.89; Si 0.86 -2.37 -12.89; Si 0.81 2.88 -12.89; Si 3.01 1.60 -12.89; Mo -1.53 -3.58 -12.89; Si -4.15 1.60 -12.89; Mo 2.76 4.36 -12.89; Si -3.49 -5.06 -12.89"}, "run_times": ["relaxations with the learned potential PET-MAD, which propose the guest's sites, 4 runs (81 to 162 atoms): 136 to 338 s each on 16 vCPUs (AMD EPYC, Intel Xeon).", "r²SCAN relaxation, 28 runs (81 to 163 atoms): 67 to 790 s each on 8 vCPUs (AMD EPYC, Intel Xeon).", "r²SCAN single point, with a search for lower electronic states, in the DFT code, 5 runs (81 to 82 atoms): 309 to 489 s each on 8 vCPUs (AMD EPYC).", "PBEsol stresses of the perfect crystal, for its lattice, in the DFT code (3 atoms): 20 s on 16 vCPUs (AMD EPYC).", "PBEsol single point, with a search for lower electronic states, in the DFT code, 4 runs (81 to 82 atoms): 178 to 201 s each on 8 vCPUs (AMD EPYC, Intel Xeon).", "RPBE stresses of the perfect crystal, for its lattice, in the DFT code (3 atoms): 19 s on 16 vCPUs (AMD EPYC).", "RPBE single point, with a search for lower electronic states, in the DFT code, 4 runs (81 to 82 atoms): 123 to 208 s each on 8 vCPUs (AMD EPYC).", "r²SCAN single point, with a search for lower electronic states, in the DFT code, 8 runs (162 to 163 atoms): 30 to 62 s each on one H200.", "r²SCAN single point, with a search for lower electronic states, in the DFT code, 4 runs (163 to 433 atoms): 33 to 118 s each on one H100.", "PBEsol single point, with a search for lower electronic states, in the DFT code, 4 runs (163 to 433 atoms): 20 to 38 s each on one H100.", "PBEsol single point, with a search for lower electronic states, in the DFT code, 3 runs (162 to 163 atoms): 17 to 28 s each on one H200.", "RPBE single point, with a search for lower electronic states, in the DFT code, 4 runs (163 to 433 atoms): 24 to 40 s each on one H100.", "RPBE single point, with a search for lower electronic states, in the DFT code, 3 runs (162 to 163 atoms): 27 to 32 s each on one H200.", "rev-vdW-DF2 stresses of the perfect crystal, for its lattice, in the DFT code (3 atoms): 36 s on 16 vCPUs (Intel Xeon).", "rev-vdW-DF2 single point, with a search for lower electronic states, in the DFT code, 2 runs (81 to 82 atoms): 142 to 218 s each on 8 vCPUs (AMD EPYC, Intel Xeon).", "r²SCAN relaxation (433 atoms): 20 s on one H100.", "rev-vdW-DF2 single point, with a search for lower electronic states, in the DFT code, 2 runs (432 to 433 atoms): 28 to 55 s each on one H100."]}